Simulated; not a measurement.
{"formula": "KHg2(SO3)Cl3", "space_group": "Cmc2_1", "property": "Raman spectrum", "method": {"name": "harmonic modes at Γ, from force constants by displacements in r²SCAN+rVV10, and Born charges and Raman tensors by perturbation theory in r²SCAN, with Placzek's formula for a powder's areas at 532 nm and 300 K, off resonance", "program": "The DFT code, with our own scripts for the modes, their symmetries and their areas", "known_error": "In our tests on 40 insulators, half of 110 measured Raman lines were met within 1.4%, and nine in ten within 7%; the line of largest area was the one that is measured strongest in 8 of 10 crystals (whose spectra we took from memory), and no efficiency was set against a measured one."}, "notes": ["Strongest means of largest area. Widths aren't calculated, and a narrow line may stand taller.", "Only a few kinds of bond are examined in naming a mode's motion, so it may also stretch others.", "Stability away from Γ wasn't calculated.", "The values leave out spin–orbit coupling.", "The remaining notes are on the crystal's structure and ground state.", "The gap in r²SCAN+rVV10 is typically 20 to 30% too narrow, by our tests."], "caution": "Some of these results are doubtful; see the notes after them.", "structure": {"cell": {"a": 5.812, "b": 21.421, "c": 6.776}, "sites": [["K", "4a", 0, 0.2359, 0], ["Hg", "4a", 0, 0.06, 0.4668], ["Hg", "4a", 0, 0.4001, 0.3641], ["S", "4a", 0, 0.1682, 0.5502], ["Cl", "4a", 0, 0.0522, 0.9426], ["Cl", "4a", 0, 0.3448, 0.6578], ["Cl", "4a", 0, 0.4645, 0.0849], ["O", "4a", 0, 0.2073, 0.3743], ["O", "8b", 0.2092, 0.1775, 0.671]], "relaxed_in": "r²SCAN+rVV10", "starting_structure": "a calculated one from the Materials Project"}, "values": {"lines_allowed_by_symmetry": 57, "strongest_line_cm-1": 207, "strongest_line_percent_of_area": 16, "strongest_line_efficiency_1e-9_per_cm_per_sr": 230, "total_efficiency_1e-9_per_cm_per_sr": 1500, "lines": [{"frequency_cm-1": 13, "symmetry": "B1", "area_percent_of_strongest": null, "kinetic_energy_and_motion": "K 47%, O 37%"}, {"frequency_cm-1": 28, "symmetry": "A2", "area_percent_of_strongest": null, "kinetic_energy_and_motion": "Hg 51%, Cl 28%, O 15%"}, {"frequency_cm-1": 33, "symmetry": "A1", "area_percent_of_strongest": null, "kinetic_energy_and_motion": "Hg 69%, Cl 23%"}, {"frequency_cm-1": 40, "symmetry": "A2", "area_percent_of_strongest": null, "kinetic_energy_and_motion": "Hg 83%"}, {"frequency_cm-1": 41, "symmetry": "B2", "area_percent_of_strongest": null, "kinetic_energy_and_motion": "Hg 84%"}, {"frequency_cm-1": 45, "symmetry": "B2", "area_percent_of_strongest": null, "kinetic_energy_and_motion": "Hg 83%"}, {"frequency_cm-1": 46, "symmetry": "B1", "area_percent_of_strongest": null, "kinetic_energy_and_motion": "Hg 95%"}, {"frequency_cm-1": 50, "symmetry": "A1", "area_percent_of_strongest": null, "kinetic_energy_and_motion": "Hg 60%, Cl 23%"}, {"frequency_cm-1": 53, "symmetry": "A1", "area_percent_of_strongest": 7, "kinetic_energy_and_motion": "Hg 85%"}, {"frequency_cm-1": 55, "symmetry": "A2", "area_percent_of_strongest": 23, "kinetic_energy_and_motion": "Hg 53%, Cl 29%"}, {"frequency_cm-1": 58, "symmetry": "B2", "area_percent_of_strongest": 3, "kinetic_energy_and_motion": "Hg 78%"}, {"frequency_cm-1": 63, "symmetry": "B1", "area_percent_of_strongest": 48, "kinetic_energy_and_motion": "Cl 47%, Hg 22%"}, {"frequency_cm-1": 79, "symmetry": "B2", "area_percent_of_strongest": "<1", "kinetic_energy_and_motion": "Cl 50%, K 22%"}, {"frequency_cm-1": 80, "symmetry": "A1", "area_percent_of_strongest": 50, "kinetic_energy_and_motion": "Cl 85%"}, {"frequency_cm-1": 82, "symmetry": "A1", "area_percent_of_strongest": 12, "kinetic_energy_and_motion": "Cl 48%, Hg 23%"}, {"frequency_cm-1": 82, "symmetry": "B2", "area_percent_of_strongest": 33, "kinetic_energy_and_motion": "Cl 72%"}, {"frequency_cm-1": 83, "symmetry": "A2", "area_percent_of_strongest": 7, "kinetic_energy_and_motion": "K 71%, O 17%"}, {"frequency_cm-1": 86, "symmetry": "A1", "area_percent_of_strongest": 8, "kinetic_energy_and_motion": "Cl 36%, K 22%, Hg 20%"}, {"frequency_cm-1": 90, "symmetry": "B2", "area_percent_of_strongest": 7, "kinetic_energy_and_motion": "Cl 73%"}, {"frequency_cm-1": 99, "symmetry": "A1", "area_percent_of_strongest": 14, "kinetic_energy_and_motion": "Cl 84%"}, {"frequency_cm-1": 100, "symmetry": "B1", "area_percent_of_strongest": 2, "kinetic_energy_and_motion": "O 47%, Cl 36%, S 15%"}, {"frequency_cm-1": 101, "symmetry": "A2", "area_percent_of_strongest": 1, "kinetic_energy_and_motion": "O 47%, Cl 32%, S 15%"}, {"frequency_cm-1": 101, "symmetry": "B1", "area_percent_of_strongest": 19, "kinetic_energy_and_motion": "Cl 83%"}, {"frequency_cm-1": 103, "symmetry": "A1", "area_percent_of_strongest": 12, "kinetic_energy_and_motion": "K 90%"}, {"frequency_cm-1": 112, "symmetry": "B2", "area_percent_of_strongest": 6, "kinetic_energy_and_motion": "Cl 81%"}, {"frequency_cm-1": 129, "symmetry": "B2", "area_percent_of_strongest": 4, "kinetic_energy_and_motion": "K 66%"}, {"frequency_cm-1": 130, "symmetry": "A2", "area_percent_of_strongest": 3, "kinetic_energy_and_motion": "O 69%, K 23%; turns SO₃ groups"}, {"frequency_cm-1": 135, "symmetry": "A2", "area_percent_of_strongest": 14, "kinetic_energy_and_motion": "Cl 97%"}, {"frequency_cm-1": 144, "symmetry": "B1", "area_percent_of_strongest": "<1", "kinetic_energy_and_motion": "O 60%, K 33%"}, {"frequency_cm-1": 146, "symmetry": "A2", "area_percent_of_strongest": 3, "kinetic_energy_and_motion": "Cl 89%"}, {"frequency_cm-1": 169, "symmetry": "B1", "area_percent_of_strongest": 2, "kinetic_energy_and_motion": "Cl 96%"}, {"frequency_cm-1": 179, "symmetry": "B2", "area_percent_of_strongest": "<1", "kinetic_energy_and_motion": "K 62%, O 31%"}, {"frequency_cm-1": 187, "symmetry": "A1", "area_percent_of_strongest": 17, "kinetic_energy_and_motion": "K 55%, O 35%"}, {"frequency_cm-1": 207, "symmetry": "A1", "area_percent_of_strongest": 100, "kinetic_energy_and_motion": "O 60%, S 21%"}, {"frequency_cm-1": 214, "symmetry": "B2", "area_percent_of_strongest": 3, "kinetic_energy_and_motion": "O 63%, S 21%"}, {"frequency_cm-1": 222, "symmetry": "A1", "area_percent_of_strongest": 62, "kinetic_energy_and_motion": "O 64%, S 17%, Cl 16%"}, {"frequency_cm-1": 234, "symmetry": "B2", "area_percent_of_strongest": 6, "kinetic_energy_and_motion": "O 66%, S 16%"}, {"frequency_cm-1": 245, "symmetry": "B1", "area_percent_of_strongest": "<1", "kinetic_energy_and_motion": "O 88%; turns SO₃ groups"}, {"frequency_cm-1": 246, "symmetry": "A2", "area_percent_of_strongest": 3, "kinetic_energy_and_motion": "O 86%; turns SO₃ groups"}, {"frequency_cm-1": 271, "symmetry": "A1", "area_percent_of_strongest": 70, "kinetic_energy_and_motion": "Cl 75%, Hg 16%; stretches Hg–Cl"}, {"frequency_cm-1": 278, "symmetry": "B2", "area_percent_of_strongest": 1, "kinetic_energy_and_motion": "Cl 78%, Hg 18%; stretches Hg–Cl"}, {"frequency_cm-1": 298, "symmetry": "A1", "area_percent_of_strongest": 29, "kinetic_energy_and_motion": "Cl 85%; stretches Hg–Cl"}, {"frequency_cm-1": 306, "symmetry": "B2", "area_percent_of_strongest": 9, "kinetic_energy_and_motion": "Cl 97%; stretches Hg–Cl"}, {"frequency_cm-1": 350, "symmetry": "B2", "area_percent_of_strongest": "<1", "kinetic_energy_and_motion": "Cl 77%, Hg 23%; stretches Hg–Cl"}, {"frequency_cm-1": 350, "symmetry": "A1", "area_percent_of_strongest": 3, "kinetic_energy_and_motion": "Cl 77%, Hg 22%; stretches Hg–Cl"}, {"frequency_cm-1": 503, "symmetry": "B1", "area_percent_of_strongest": "<1", "kinetic_energy_and_motion": "O 83%, S 17%; bends SO₃ groups"}, {"frequency_cm-1": 504, "symmetry": "A2", "area_percent_of_strongest": "<1", "kinetic_energy_and_motion": "O 83%, S 16%; bends SO₃ groups"}, {"frequency_cm-1": 510, "symmetry": "A1", "area_percent_of_strongest": "<1", "kinetic_energy_and_motion": "O 83%, S 17%; bends SO₃ groups"}, {"frequency_cm-1": 515, "symmetry": "B2", "area_percent_of_strongest": "<1", "kinetic_energy_and_motion": "O 83%, S 16%; bends SO₃ groups"}, {"frequency_cm-1": 619, "symmetry": "B2", "area_percent_of_strongest": "<1", "kinetic_energy_and_motion": "S 53%, O 45%; bends SO₃ groups"}, {"frequency_cm-1": 633, "symmetry": "A1", "area_percent_of_strongest": 3, "kinetic_energy_and_motion": "S 50%, O 49%; bends SO₃ groups"}, {"frequency_cm-1": 997, "symmetry": "B2", "area_percent_of_strongest": 5, "kinetic_energy_and_motion": "O 86%; stretches S–O symmetrically"}, {"frequency_cm-1": 1006, "symmetry": "A1", "area_percent_of_strongest": 24, "kinetic_energy_and_motion": "O 84%, S 16%; stretches S–O symmetrically"}, {"frequency_cm-1": 1117, "symmetry": "B1", "area_percent_of_strongest": 7, "kinetic_energy_and_motion": "O 57%, S 43%; stretches S–O antisymmetrically"}, {"frequency_cm-1": 1117, "symmetry": "A2", "area_percent_of_strongest": "<1", "kinetic_energy_and_motion": "O 57%, S 43%; stretches S–O antisymmetrically"}, {"frequency_cm-1": 1204, "symmetry": "A1", "area_percent_of_strongest": 6, "kinetic_energy_and_motion": "O 59%, S 41%; stretches S–O antisymmetrically"}, {"frequency_cm-1": 1214, "symmetry": "B2", "area_percent_of_strongest": 6, "kinetic_energy_and_motion": "O 59%, S 41%; stretches S–O antisymmetrically"}], "optical_modes_by_where_symmetry_allows_them": {"Raman": "11A2", "Raman and infrared": "18A1 + 10B1 + 18B2"}, "mean_electronic_permittivity": 3.28}, "ground_state": {"method": "r²SCAN+rVV10", "program": "dft", "energy_above_hull_meV_per_atom": 55, "magnetic_order": "none"}, "notes_on_the_results": {"notes": ["Its lines under 50 cm⁻¹ aren't counted among the strongest, in the shares or in the efficiencies. They lie close to the laser's own line, and their areas go nearly as the inverse square of an unsure frequency. As calculated, and in percent of the strongest line above 50 cm⁻¹, those areas are 41 at 13, 18 at 28, 30 at 33, 19 at 40, 9 at 41, 8 at 45, 2 at 46 and 17 at 50 cm⁻¹.", "The line at 271 cm⁻¹ is 70% as strong as the strongest, so the calculation's error could make them change places.", "In the vibration at 207 cm⁻¹, with the largest move of an atom taken as 0.1 Å, the first-order changes of length include 0.00 to +0.02 Å for Hg–Cl (2.32 to 2.41 Å long, and changing most at 2.41), +0.04 Å for Hg–S (2.39 Å long) and −0.03 to +0.02 Å for K–O (2.61 to 2.83 Å long, and changing most at 2.76).", "For the three strongest lines above 50 cm⁻¹, the sites with at least 15% of the kinetic energy are: O1 (56%) and S (21%) in the A1 line at 207 cm⁻¹; Cl1 (39%), Cl3 (23%) and Hg1 (16%) in the A1 line at 271 cm⁻¹; O2 (55%), S (17%) and Cl1 (16%) in the A1 line at 222 cm⁻¹. An element's sites are numbered in the structure's order.", "The lowest frequency is too near zero to tell whether the crystal would distort, since for such a vibration a real one under 20 cm⁻¹ can't be told from an imaginary one.", "The polar mode at 13 cm⁻¹ is so soft that a small error in the forces would move it far.", "Polar modes are given at their transverse frequencies, with only the Raman area that is scattered within about 15 cm⁻¹ of those. Their longitudinal and oblique waves scatter at other frequencies, up to 1221 cm⁻¹, and are left out of the lines, the total and the shares."]}, "run_times": {"this_property": ["r²SCAN+rVV10 finite-difference Γ-point phonons with their ground state (20 atoms, 24 k-points): 2.1 min on 16 vCPUs (AMD EPYC).", "r²SCAN DFPT permittivity and Born charges with their ground state (20 atoms, 24 k-points, further k-points of its own for the field's response): 30 s on 16 vCPUs (Intel Xeon).", "r²SCAN DFPT Raman tensors and χ⁽²⁾ with their ground state (20 atoms, 3×3×3 k-mesh, 48-point k-mesh for the density and further k-points of its own for the field's response): 6.5 min on 16 vCPUs (Intel Xeon).", "Together these used 2.4 vCPU-hours."]}}